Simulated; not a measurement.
{"formula": "Ca2IrZn3", "space_group": "R-3m", "property": "plasma frequency and Fermi velocity", "method": {"name": "r²SCAN", "program": "The DFT code and BoltzTraP2 26.3.1", "known_error": "In our tests on 28 metals, its plasma frequencies missed the measured ones by 13% in the median and were mostly too high, most of all in the magnets Fe and FeSn, at 1.7 and 2.6 times the measured."}, "notes": ["BoltzTraP2 interpolated the bands from 3588 irreducible k-points. The sums over the Fermi surface are at 300 K, without spin–orbit coupling. The plasma frequency is Drude's, unscreened. All electrons are taken to have one mean free path λ, which isn't calculated. Correlations that make electrons heavier are left out."], "values": {"plasma_frequency_eV": 4.36, "rms_fermi_velocity_1e5_m_per_s": 4.75, "resistivity_times_mean_free_path_1e-16_ohm_m2": 13.0, "lowest_plasma_frequency_eV": 4.18, "highest_plasma_frequency_eV": 4.44, "resistivity_times_mean_free_path_along_best_axis_1e-16_ohm_m2": 12.5, "resistivity_times_mean_free_path_along_worst_axis_1e-16_ohm_m2": 14.4}, "structure": {"cell": {"a": 5.397, "c": 13.117}, "sites": [["Ca", "6c", 0, 0, 0.3714], ["Ir", "3a", 0, 0, 0], ["Zn", "9d", 0.5, 0, 0.5]], "relaxed_in": "r²SCAN", "starting_structure": "a calculated one, made by putting other elements into a structure from the Materials Project or the Crystallography Open Database and relaxing it with the learned potential PET-OMat"}, "ground_state": {"method": "r²SCAN", "program": "dft", "energy_above_hull_meV_per_atom": 27, "magnetic_order": "none"}, "notes_on_the_results": {"notes": ["The plasma frequency is 4.44 eV in the ab plane and 4.18 along c, with a root mean square of 4.36. On their own k-mesh, these sums have 0.59 states per eV and atom at the Fermi level.", "The resistivity times λ is 12.5 × 10⁻¹⁶ Ω m² in the ab plane and 14.4 along c, with a harmonic mean of 13.0.", "The remaining notes are on the crystal's structure and ground state.", "The crystal lies 27 meV per atom above another structure of this formula, one from Alexandria in space group P6_3/mmc."]}, "run_times": {"this_property": ["r²SCAN single point with band energies, 2 runs (6 atoms, 432 k-points): 16 s (bands at 85 k-points) and 19 s (bands at 189 k-points) on 4 vCPUs (AMD EPYC).", "r²SCAN single point with band energies, 8 runs (6 atoms, 432 k-points): from 6 s (bands at 320 k-points) to 23 s (bands at 1,794 k-points) on 16 vCPUs (AMD EPYC), summing to 1.8 min.", "BoltzTraP2, band interpolation and Boltzmann transport, 4 runs (6 atoms, 4 bands): from 6 s (85 irreducible k-points) to 12 s (1,313 irreducible k-points) on 4 vCPUs (AMD EPYC), summing to 32 s.", "BoltzTraP2, band interpolation and Boltzmann transport (6 atoms, 4 bands, 3,588 irreducible k-points): 54 s on 32 vCPUs (AMD EPYC).", "Together these used 62 vCPU-minutes."]}}